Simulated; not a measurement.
{"formula": "Sb2O3", "space_group": "C2/m", "property": "relaxed structure and formation energy", "method": {"name": "r²SCAN+rVV10", "program": "our DFT code", "known_error": "On crystals of molecules or chains in our tests, it missed measured formation enthalpies by 0.07 eV per atom and volumes by 3% on average. Its competing phases and elements may have used any of our builds. Put on one zero, their energies agreed within 0.13 meV per atom in nine of ten, but about one magnetic run in fifty ended in another state."}, "notes": ["The values with spin–orbit coupling rest on a further run, with no atom moved. All the others leave it out. In our tests on six compounds, our DFT code and VASP differed by 0.01 eV per atom on average in the coupling's effect on the formation energy.", "The hull is built from a list of measured and predicted phases of these elements, in the same method. Most of those were relaxed by a learned potential and then loosely by DFT, which in a few left the potential's cell as it was.", "A label such as Sb1 counts that element's sites, in the structure's order.", "The formation energy is relative to rhombohedral Sb and O₂ molecules.", "The gap in r²SCAN+rVV10 is typically 20 to 30% too narrow, by our tests."], "values": {"formation_energy_eV_per_atom": -1.414, "energy_above_hull_meV_per_atom": 36, "cohesive_energy_eV_per_atom": 4.24, "band_gap_eV": 3.21, "gap_is_direct": false, "least_direct_gap_eV": 3.33, "density_g_per_cm3": 5.59, "volume_Å3_per_atom": 17.31, "magnetic_order": "none", "formation_energy_with_spin_orbit_eV_per_atom": -1.399, "band_gap_with_spin_orbit_eV": 3.19, "least_direct_gap_with_spin_orbit_eV": 3.31, "dimensions_of_bonding": 1, "is_polar": false, "nearest_neighbours_Å": {"Sb–O": 1.95}, "neighbours": {"Sb1": "4 O (1 at 1.95, 1 at 2.00 and 2 at 2.16 Å) [SbO₄, all to one side, with angles of 73, 93, 104 and 146°]", "Sb2": "4 O (1 at 1.95, 1 at 2.03 and 2 at 2.18 Å) [SbO₄, all to one side, with angles of 72, 90, 103 and 143°]", "O1": "3 Sb (1 at 2.00 and 2 at 2.18 Å)", "O2": "2 Sb at 1.95 Å (145° apart)", "O3": "3 Sb (1 at 2.03 and 2 at 2.16 Å)"}, "shortest_distances_of_other_pairs_Å": {"Sb–Sb": 3.36}, "lowest_mixture_of_other_formulas": [{"formula": "SbO2", "space_group": "C2/c", "share_of_atoms": 0.9, "formation_energy_eV_per_atom": -1.571, "structure_is_from": "the Materials Project"}, {"formula": "Sb", "share_of_atoms": 0.1}], "energy_above_that_mixture_meV_per_atom": 0}, "measured": ["Measured on Sb2O3 (senarmontite, Fd-3m): band gap 4.2 eV.", "Measured on Sb2O3 (Pccn): band gap 3.32 eV (powder, UV-Vis diffuse reflectance).", "Measured on Sb2O3 (phase not stated): band gap 4.2 eV.", "Measured on Sb2O3 (phase not stated): cohesive energy 4.0547 eV per atom (0 K).", "Measured on Sb2O3 (phase not stated): cohesive energy 4.14 eV per atom (heats of formation).", "Measured on Sb2O3 (valentinite, Pccn): density 5.67 g/cm³ (listed as specific gravity).", "Measured on Sb2O3 (phase not stated): density 5.75 g/cm³ (powder).", "Measured on Sb2O3 (valentinite, Pccn): density 5.76 g/cm³.", "Measured on Sb4O6 (phase not stated): formation enthalpy -1441 kJ/mol (298.15 K).", "Measured on Sb4O6 (solid I): formation enthalpy -1.4687 eV/atom (298 K).", "Measured on Sb2O3 (orthorhombic, Pccn): optical gap 3.3 eV.", "Measured on Sb2O3 (Fd-3m): volume 17.34 Å³/atom (diffraction).", "Measured on Sb2O3 (Fd-3m): volume 17.10 Å³/atom (diffraction).", "Measured on Sb2O3 (Fd-3m): volume 17.17 Å³/atom (diffraction)."], "structure": {"cell": {"a": 14.536, "b": 4.136, "c": 5.848, "beta": 99.98}, "sites": [["Sb", "4i", 0.1013, 0, 0.3122], ["Sb", "4i", 0.3488, 0, 0.2304], ["O", "4i", 0.1511, 0, 0.6527], ["O", "4i", 0.2127, 0, 0.1694], ["O", "4i", 0.3798, 0, 0.5822]], "relaxed_in": "r²SCAN+rVV10", "before_relaxation": {"source": "a calculated one from the Alexandria database", "space_group": "P-1", "cell": {"a": 4.216, "b": 6.206, "c": 8.018, "alpha": 88.93, "beta": 81.76, "gamma": 89.93}, "sites": [["Sb", "2i", 0.1761, 0.3794, 0.2739], ["Sb", "2i", 0.2989, 0.2063, 0.821], ["O", "2i", 0.1977, 0.6882, 0.1898], ["O", "2i", 0.231, 0.2015, 0.0701], ["O", "2i", 0.3165, 0.5272, 0.7575]]}}, "notes_on_the_results": {"notes": ["DFT reaches this structure both by itself and after a learned potential has taken the relaxation's first steps. No distortion of lower symmetry was looked for, except any that an order of spins or orbitals brings, so the crystal may be unstable against one.", "The crystal's relaxation began in space group P-1 with 10 atoms in the primitive cell, and ended within 0.03 Å of the higher symmetry of space group C2/m.", "Through its 4 O, each Sb shares edges with 2 Sb, and corners with 3 Sb (Sb–O–Sb 143 to 146°).", "The strongest bonds, judged by their lengths, form chains, and the shortest contact between those is O–O at 3.00 Å.", "The crystal lies 36 meV per atom above another structure of this formula, a measured one (COD 9007587) in space group Pccn, whose strongest bonds, judged by their lengths, form a three-dimensional network. That structure has a formation energy of −1.449 eV per atom and 16.3 Å³ per atom, and is listed with 20 atoms in its primitive cell. On its own mesh of k-points, that structure's gap is 2.3 eV in r²SCAN+rVV10.", "Another structure of this formula, a measured one (COD 9007609) in space group Fd-3m, made of separate Sb₄O₆ molecules, lies 32 meV per atom below the crystal.", "No moments survive from a start with parallel spins.", "The band gap is indirect, from a point near k = (0.95, 0.36, −0.49) to a point near k = (0.44, 0.4, 0.44). At their nearest, the two edges' k-points lie 0.26 Å⁻¹ apart. The least direct gap lies at a point near k = (0.51, 0.35, −0.46). Here k is in the reciprocal axes of the conventional cell."]}, "run_times": {"relaxation_and_ground_state": ["The learned potential PET-MAD, first guess at the structure, which DFT may not use (10 atoms): 16 s on 4 vCPUs (Intel Xeon).", "Our DFT code, r²SCAN+rVV10 single point, 3 runs (10 atoms): from 7 s (45 k-points) to 22 s (48 k-points, spin-polarised) on 4 vCPUs (Intel Xeon), summing to 49 s.", "Our DFT code, r²SCAN+rVV10 relaxation, 5 runs (10 atoms): from 7 s (45 k-points, 3 steps) to 21 s (48 k-points, 14 steps) on 16 vCPUs (Intel Xeon), summing to 60 s.", "Our DFT code, r²SCAN+rVV10 single point with band energies, 2 runs (10 atoms, 60 k-points): 6 s (bands at 99 k-points) and 9 s (bands at 196 k-points) on 16 vCPUs (Intel Xeon).", "Our DFT code, r²SCAN+rVV10 single point with band energies (10 atoms, 60 k-points, bands at 15 k-points): 15 s on 4 vCPUs (Intel Xeon).", "Our DFT code, r²SCAN+rVV10+SOC single point with band energies (10 atoms, 45 k-points, bands at 17 k-points): 7 s on 16 vCPUs (Intel Xeon).", "Together these used 27 vCPU-minutes."]}}